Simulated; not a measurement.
{"formula": "Ti6Sn2N", "space_group": "P-3m1", "property": "magnetic moments under pressure", "method": {"name": "r²SCAN, from cells of slightly less and more volume with the shape and atoms relaxed, at 0 K", "program": "dft", "known_error": "In our tests of r²SCAN on three strongly magnetic metals, the net moment's fall with pressure was within 12% of the measured one in two of them, but three times too small in YFe₂, and in 29 crystals whose d ln m/d ln V was 1 or more, another meta-GGA found no magnetic order in half, and typically differed by a factor of two in the rest."}, "notes": ["The values leave out spin–orbit coupling."], "caution": "The crystal's structure or ground state is in some doubt; see the notes after the results.", "values": {"log_moment_slope_with_log_volume": 4.76, "hydrostatic_bulk_modulus_GPa": 131}, "structure": {"cell": {"a": 5.913, "c": 4.803}, "sites": [["Ti", "6i", 0.1627, 0.8373, 0.2574], ["Sn", "2d", "1/3", "2/3", 0.7564], ["N", "1a", 0, 0, 0]], "relaxed_in": "r²SCAN", "starting_structure": "a calculated one from the Open Quantum Materials Database"}, "ground_state": {"method": "r²SCAN", "program": "dft", "energy_above_hull_meV_per_atom": 0, "magnetic_order": "antiferromagnetic", "kind_of_order_is_decided_in_this_method": false}, "notes_on_the_results": {"notes": ["With 2% less and more volume (steps of 0.02 in ln V), and the shape and atoms relaxed, in the same magnetic order, the pressure changes by +2.74 and −2.51 GPa, which is a bulk modulus of 131 GPa. Each 1% of volume changes a by 0.34% and c by 0.33%.", "The integral of the spin density's size, which is 0.27 μB per atom, changes by −9.64% when squeezed and by +9.39% when stretched, so d ln m/d ln V is 4.76.", "The remaining notes are on the crystal's structure and ground state.", "The magnetic order is undecided, since the lowest states are too close to rank with confidence. Only some starts reach its moments, and DFT often gives such a metal moments that the real one lacks, so this one's may not be real."]}, "run_times": {"this_property": ["r²SCAN relaxation in a fixed cell, 5 runs (18 atoms, 375 k-points, spin-polarised): from 17 s (1 step) to 45 s (4 steps) on 16 vCPUs, summing to 2.4 min."]}}